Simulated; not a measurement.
{"material": "GaSe on ZrNBr", "family": "stacked monolayers of unlike semiconductors", "design": {"first": "ZrNBr", "second": "GaSe"}, "what": "The band offsets of one monolayer on another. The barrier for an electron is the second sheet's conduction edge less the first's, and for a hole the first's valence edge less the second's. Where a sheet's two faces are of different elements, the one named last faces the other sheet. A polar sheet's free structure may be given either way up. No sheet's stability was tested. Structures are Cartesian, in Å.", "method": "Each free sheet is relaxed in r²SCAN+rVV10 within its structure type, after a rough relaxation in PBEsol. Its band edges against the vacuum are HSE06's, with r²SCAN's shift by spin–orbit coupling. A slightly strained common cell, relaxed in r²SCAN+rVV10, adds the dipole that joining makes. It stands for a twisted or incommensurate stack, on which the spacing and binding depend. The sheets' mixing of states and screening of each other are left out, as are excitons, and an alloy is one ordered cell. All is in VASP, without spin polarisation.", "check_against_measurements": {"summary": "No barrier for electrons was scored against a measurement in this family. Five between dichalcogenides of Mo, W or Pt were missed by 0.07 eV on average (Baranowski 2017, Li 2021, Catanzaro 2023, Zhao 2024, Zhang 2025). The one that was found for another sheet, from MoS₂ into BN, is converted from two measurements for holes that disagree (Xing 2020, Huberich 2026), and the calculation is 1.3 eV under their mean. The barrier for holes failed its check, mostly through doubtful measurements that it missed by up to 2.8 eV, as from WSe₂ into SnS₂ (Zribi 2019). It was 0.4 to 0.5 eV too small into BN from three dichalcogenides (Ulstrup 2019, Sushko 2020, Magorrian 2022), and 0.4 too large from MoSe₂ into PbI₂ (Xiao 2020). From WS₂ into GaS it is 0.97 eV, against 0.58 for stoichiometric GaS and 0.92 for a sulphur-poor film (Lu 2021). The least change below is a guess from those misses. No binding energy was checked.", "properties": {"barrier for electrons": {"bar": "unchecked", "least_change_taken_as_resolved": "0.6 eV"}}, "failed": {"barrier for holes": "an error in a change of 1.12 eV, against a bar of 0.35 and 1.07 for predicting no change, mostly through three doubtful measurements among nine"}}, "first": {"name": "ZrNBr", "formula": "ZrNBr", "structure_type": "like β-ZrNCl", "edges_against_the_facing_vacuum_eV": {"r2SCAN": {"valence": -6.582, "conduction": -4.626}, "HSE06": {"valence": -6.989, "conduction": -4.391}, "HSE06_with_spin_orbit_shift": {"valence": -6.968, "conduction": -4.389}}, "edges_in_this_cell's_zone": ["0.15 Å⁻¹ from Γ", "K"], "gap_eV": 2.579, "least_direct_gap_eV": 3.064, "vacuum_rise_from_far_to_facing_side_eV": -0.0, "before_relaxing": {"symbols": ["Br", "Zr", "N", "N", "Zr", "Br"], "cell": [[3.62, 0.0, 0.0], [-1.81, 3.135012, 0.0], [0.0, 0.0, 20.678366]], "positions": [[1.81, 1.045004, 7.0], [0.0, 0.0, 9.039183], [-0.0, 2.090008, 9.489183], [0.0, 0.0, 11.189183], [-0.0, 2.090008, 11.639183], [1.81, 1.045004, 13.678366]]}, "relaxed": {"symbols": ["Br", "Zr", "N", "N", "Zr", "Br"], "cell": [[3.643729, 0.0, 0.0], [-1.821864, 3.155562, 0.0], [0.0, 0.0, 20.557215]], "positions": [[1.821864, 1.051854, 7.0], [0.0, -0.0, 8.977796], [0.0, 2.103708, 9.415787], [0.0, -0.0, 11.141428], [0.0, 2.103708, 11.579419], [1.821864, 1.051854, 13.557215]]}}, "second": {"name": "GaSe", "formula": "GaSe", "structure_type": "like GaSe, with pairs of bonded cations", "edges_against_the_facing_vacuum_eV": {"r2SCAN": {"valence": -6.069, "conduction": -3.491}, "HSE06": {"valence": -6.356, "conduction": -3.353}, "HSE06_with_spin_orbit_shift": {"valence": -6.333, "conduction": -3.35}}, "edges_in_this_cell's_zone": ["0.28 Å⁻¹ from Γ", "Γ"], "gap_eV": 2.983, "least_direct_gap_eV": 3.05, "vacuum_rise_from_far_to_facing_side_eV": 0.0, "before_relaxing": {"symbols": ["Se", "Ga", "Ga", "Se"], "cell": [[3.7268, 0.0, 0.0], [-1.8634, 3.227503, 0.0], [0.0, 0.0, 18.655148]], "positions": [[0.0, 2.151669, 7.0], [0.0, 0.0, 8.107574], [0.0, 0.0, 10.547574], [0.0, 2.151669, 11.655148]]}, "relaxed": {"symbols": ["Se", "Ga", "Ga", "Se"], "cell": [[3.751026, 0.0, 0.0], [-1.875513, 3.248484, 0.0], [0.0, 0.0, 18.760122]], "positions": [[-0.0, 2.165656, 7.0], [-0.0, 0.0, 8.164081], [-0.0, 0.0, 10.596041], [-0.0, 2.165656, 11.760122]]}}, "alignment": "type II, with electrons in ZrNBr and holes in GaSe, 1.91 eV apart", "barriers_from_first_into_second_eV": {"electron": 1.078, "hole": -0.674}, "stack": {"principal_strains": [[0.0148, 0.0148], [-0.0142, -0.0142]], "spacing_A": 3.599, "rigid_binding_meV_per_A2": 12.66, "rise_of_second_sheet_by_the_dipole_eV": 0.039, "before_relaxing": {"symbols": ["Br", "Zr", "N", "N", "Zr", "Br", "Br", "Zr", "N", "N", "Zr", "Br", "Br", "Zr", "N", "N", "Zr", "Br", "Br", "Zr", "N", "N", "Zr", "Br", "Br", "Zr", "N", "N", "Zr", "Br", "Br", "Zr", "N", "N", "Zr", "Br", "Br", "Zr", "N", "N", "Zr", "Br", "Se", "Ga", "Ga", "Se", "Se", "Ga", "Ga", "Se", "Se", "Ga", "Ga", "Se", "Se", "Ga", "Ga", "Se", "Se", "Ga", "Ga", "Se", "Se", "Ga", "Ga", "Se", "Se", "Ga", "Ga", "Se"], "cell": [[9.783371, 0.0, 0.0], [4.891685, 8.472648, 0.0], [0.0, 0.0, 28.629337]], "positions": [[10.482183, 7.665728, 7.0], [11.879808, 6.051891, 8.977796], [9.783371, 5.648432, 9.415787], [11.879808, 6.051891, 11.141428], [9.783371, 5.648432, 11.579419], [10.482183, 7.665728, 13.557215], [7.686934, 5.244972, 7.0], [9.084559, 3.631135, 8.977796], [6.988122, 3.227675, 9.415787], [9.084559, 3.631135, 11.141428], [6.988122, 3.227675, 11.579419], [7.686934, 5.244972, 13.557215], [4.891686, 2.824215, 7.0], [6.28931, 1.210378, 8.977796], [4.192873, 0.806919, 9.415787], [6.28931, 1.210378, 11.141428], [4.192873, 0.806919, 11.579419], [4.891686, 2.824215, 13.557215], [2.096437, 0.403459, 7.0], [8.385746, 7.26227, 8.977796], [6.28931, 6.85881, 9.415787], [8.385746, 7.26227, 11.141428], [6.28931, 6.85881, 11.579419], [2.096437, 0.403459, 13.557215], [4.192873, 6.45535, 7.0], [5.590498, 4.841513, 8.977796], [3.494061, 4.438053, 9.415787], [5.590498, 4.841513, 11.141428], [3.494061, 4.438053, 11.579419], [4.192873, 6.45535, 13.557215], [11.180996, 4.034594, 7.0], [2.795249, 2.420757, 8.977796], [10.482184, 2.017297, 9.415787], [2.795249, 2.420757, 11.141428], [10.482184, 2.017297, 11.579419], [11.180996, 4.034594, 13.557215], [8.385747, 1.613837, 7.0], [0.0, 0.0, 8.977796], [12.57862, 8.069188, 9.415787], [0.0, 0.0, 11.141428], [12.57862, 8.069188, 11.579419], [8.385747, 1.613837, 13.557215], [12.189808, 5.414973, 21.629337], [11.490995, 7.43227, 20.465256], [11.490995, 7.43227, 18.033296], [12.189808, 5.414973, 16.869215], [8.695747, 4.204594, 21.629337], [7.996934, 6.221891, 20.465256], [7.996934, 6.221891, 18.033296], [8.695747, 4.204594, 16.869215], [1.707624, 1.783838, 21.629337], [10.792183, 3.801135, 20.465256], [10.792183, 3.801135, 18.033296], [1.707624, 1.783838, 16.869215], [5.201685, 2.994216, 21.629337], [4.502873, 5.011513, 20.465256], [4.502873, 5.011513, 18.033296], [5.201685, 2.994216, 16.869215], [7.996935, 0.573459, 21.629337], [7.298122, 2.590757, 20.465256], [7.298122, 2.590757, 18.033296], [7.996935, 0.573459, 16.869215], [9.394559, 7.835729, 21.629337], [3.804061, 1.380378, 20.465256], [3.804061, 1.380378, 18.033296], [9.394559, 7.835729, 16.869215], [5.900497, 6.625351, 21.629337], [0.31, 0.17, 20.465256], [0.31, 0.17, 18.033296], [5.900497, 6.625351, 16.869215]]}, "relaxed": {"symbols": ["Br", "Zr", "N", "N", "Zr", "Br", "Br", "Zr", "N", "N", "Zr", "Br", "Br", "Zr", "N", "N", "Zr", "Br", "Br", "Zr", "N", "N", "Zr", "Br", "Br", "Zr", "N", "N", "Zr", "Br", "Br", "Zr", "N", "N", "Zr", "Br", "Br", "Zr", "N", "N", "Zr", "Br", "Se", "Ga", "Ga", "Se", "Se", "Ga", "Ga", "Se", "Se", "Ga", "Ga", "Se", "Se", "Ga", "Ga", "Se", "Se", "Ga", "Ga", "Se", "Se", "Ga", "Ga", "Se", "Se", "Ga", "Ga", "Se"], "cell": [[9.783371, 0.0, 0.0], [4.891685, 8.472648, 0.0], [0.0, 0.0, 28.891648]], "positions": [[10.48248, 7.666254, 7.001494], [11.880381, 6.051337, 8.961744], [9.783558, 5.648717, 9.387913], [11.879885, 6.050038, 11.09999], [9.783514, 5.648363, 11.524677], [10.49099, 7.665207, 13.484251], [7.686361, 5.245015, 7.001524], [9.084054, 3.631099, 8.961678], [6.987805, 3.228112, 9.387326], [9.084385, 3.633046, 11.099821], [6.988098, 3.228997, 11.523969], [7.682828, 5.249352, 13.490269], [4.891735, 2.824215, 7.0], [6.289429, 1.209989, 8.961709], [4.19331, 0.807324, 9.387398], [6.290386, 1.209694, 11.099316], [4.193868, 0.806491, 11.524038], [4.887741, 2.821723, 13.470044], [2.097195, 0.403728, 7.001774], [8.385719, 7.26284, 8.962006], [6.290223, 6.859613, 9.388057], [8.386979, 7.262077, 11.100501], [6.290541, 6.858944, 11.527508], [2.098278, 0.397812, 13.49064], [4.192666, 6.454578, 7.001788], [5.590732, 4.842058, 8.961965], [3.494163, 4.437212, 9.387325], [5.590443, 4.842846, 11.100063], [3.492916, 4.437118, 11.524731], [4.190659, 6.455282, 13.493179], [11.181238, 4.034026, 7.001516], [2.794728, 2.420914, 8.961767], [10.480769, 2.0176, 9.387803], [2.792921, 2.420305, 11.099745], [10.480985, 2.01832, 11.526287], [11.1788, 4.031318, 13.493282], [8.385129, 1.614332, 7.001766], [0.000138, -0.000121, 8.965384], [12.578747, 8.067996, 9.387792], [-1e-06, -0.000192, 11.103557], [12.578447, 8.067833, 11.525926], [8.387927, 1.621485, 13.484606], [12.189509, 5.414901, 21.891648], [11.489861, 7.430222, 20.703511], [11.49048, 7.429192, 18.274168], [12.189153, 5.416558, 17.077299], [8.69645, 4.204911, 21.890653], [7.994541, 6.22021, 20.703745], [7.990551, 6.221743, 18.274172], [8.700061, 4.203104, 17.081715], [1.707572, 1.784561, 21.890801], [10.793334, 3.801332, 20.70365], [10.795585, 3.802604, 18.273986], [1.707766, 1.789272, 17.08245], [5.203138, 2.995544, 21.888354], [4.500951, 5.014101, 20.703051], [4.498615, 5.017222, 18.273472], [5.203561, 2.994618, 17.101679], [7.996879, 0.572129, 21.889465], [7.300206, 2.590953, 20.70207], [7.304281, 2.591363, 18.273321], [7.995549, 0.567375, 17.087268], [9.393157, 7.834055, 21.890376], [3.804941, 1.379275, 20.705439], [3.801852, 1.374334, 18.277878], [9.390185, 7.835432, 17.088274], [5.899695, 6.625334, 21.89074], [0.310658, 0.171138, 20.705286], [0.3134, 0.172299, 18.274401], [5.902097, 6.626472, 17.078094]]}}, "run_times": ["r²SCAN+rVV10 relaxation of a free sheet in VASP, on 9×9 k-points, 2 runs (4 to 6 atoms): 320 to 498 s each on 16 vCPUs (AMD EPYC, Intel Xeon).", "r²SCAN and HSE06 bands of a free sheet in VASP, on 18×18 k-points (6 atoms): 741 s on 16 vCPUs (Intel Xeon).", "r²SCAN bands of a free sheet with spin–orbit coupling in VASP, on 36×36 k-points (6 atoms): 809 s on 16 vCPUs (AMD EPYC).", "r²SCAN and HSE06 bands of a free sheet in VASP, on 12×12 k-points (4 atoms): 232 s on 16 vCPUs (AMD EPYC).", "r²SCAN bands of a free sheet with spin–orbit coupling in VASP, on 24×24 k-points (4 atoms): 278 s on 16 vCPUs (AMD EPYC).", "r²SCAN+rVV10 search for the stack's spacing in VASP, on 3×3 k-points (70 atoms): 2,087 s on 16 vCPUs (AMD EPYC).", "r²SCAN+rVV10 relaxation of the stack in VASP, on 3×3 k-points (70 atoms): 3,403 s on 16 vCPUs (AMD EPYC).", "r²SCAN+rVV10 energy and dipole of the stack in VASP, on 3×3 k-points (70 atoms): 1,127 s on 16 vCPUs (AMD EPYC).", "r²SCAN+rVV10 energy and dipole of the stack's lower sheet in VASP, on 3×3 k-points (42 atoms): 980 s on 16 vCPUs (AMD EPYC).", "r²SCAN+rVV10 energy and dipole of the stack's upper sheet in VASP, on 3×3 k-points (28 atoms): 1,143 s on 16 vCPUs (AMD EPYC)."]}